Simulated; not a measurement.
{"formula": "MnTiVSe2S2", "space_group": "Cm", "property": "surface energy and band edges", "of": {"face": "(1 0 1)", "terminations": ["S (out of SeS), with V at 0.42 Å, Se at 0.56 Å and SeS at 2.20 Å beneath it as cut", "S, with Mn at 0.40 Å, Ti at 0.50 Å, Se (out of SeS) at 0.60 Å and S at 2.18 Å beneath it as cut"]}, "method": {"name": "r²SCAN on a slab", "program": "dft"}, "notes": ["The cut isn't flat, but goes round some atoms.", "The cut breaks 3.2 Mn–Se (2.69 to 2.72 Å), 3.2 Ti–Se (2.71 Å), 3.2 V–Se (2.65 Å) and 1.6 Mn–S (2.50 Å) bonds per nm², besides 1.6 Mn–Ti (3.16 Å) contacts, for the two new faces together.", "The slab's two sides differ, so its energy and stress are their means, and any pair of numbers is in the order of the terminations.", "The slab is bare and stoichiometric. A learned potential (PET-OMat) chose its cut.", "The remaining notes are on the crystal's structure and ground state.", "r²SCAN can choose the wrong magnetic order, or give one to a crystal that really has none."], "caution": "Some of these results are doubtful; see the notes after them.", "values": {"mean_surface_energy_J_per_m2": null, "ionisation_energy_eV": null, "electron_affinity_eV": null}, "structure": {"cell": {"a": 13.544, "b": 3.576, "c": 6.207, "beta": 116.62}, "sites": [["Mn", "2a", 0, 0, 0], ["Ti", "2a", 0.2604, 0, 0.2179], ["V", "2a", 0.748, 0, 0.7925], ["Se", "2a", 0.3682, 0, 0.7051], ["Se", "2a", 0.6399, 0, 0.3158], ["S", "2a", 0.1303, 0, 0.8142], ["S", "2a", 0.8782, 0, 0.2145]], "relaxed_in": "r²SCAN", "starting_structure": "a calculated one from the Open Quantum Materials Database", "slab": {"atoms": 112, "thickness_A": 17.4, "surface_cell": {"a": 7.15, "b": 17.6, "gamma": 101.6}}}, "ground_state": {"method": "r²SCAN", "program": "dft", "energy_above_hull_meV_per_atom": 0, "magnetic_order": "antiferromagnetic"}, "notes_on_the_results": {"notes": ["As cut, the slab has an electric field inside, from a polar cut or from charge that passes between its sides, and it wasn't relaxed. Another termination of this face needn't have one. Such a field tilts a slab's levels, and makes its energy depend on its thickness. So its figures are unreliable, and none is given as a value.", "The remaining notes are on the crystal's structure and ground state.", "In its magnetic order, a distortion shifts atoms by up to 0.01 Å, which is averaged out in the structure that is given.", "Without a U, the gap in r²SCAN of a compound with moments on an open d shell can be several times too narrow."], "on_the_method": {"known_error": "None applies, since it gives no value."}}, "run_times": {"this_property": ["The learned potential PET-OMat, first guess at the structure, which DFT may not use (14 atoms): 8 s on 4 vCPUs (AMD EPYC).", "The learned potential PET-OMat, screening and relaxations of candidate slabs, 4 runs (at most 96 atoms): from 55 s (1 face) to 2.6 min (15 faces) on 16 vCPUs (Intel Xeon), summing to 6.0 min.", "r²SCAN single point, 22 runs (spin-polarised): from 28 s (14 atoms, 128 k-points) to 9.5 min (84 atoms, 40 k-points, cell with vacuum) on 16 vCPUs, summing to 73 min.", "r²SCAN single point, 2 runs (spin-polarised, cell with vacuum): 11 min (126 atoms, 27 k-points) and 11 min (112 atoms, 32 k-points) on 32 vCPUs (Intel Xeon).", "r²SCAN relaxation in a fixed cell, 6 runs (spin-polarised, cell with vacuum): from 56 s (28 atoms, 16 k-points, 6 steps) to 8.6 min (84 atoms, 8 k-points, 5 steps) on 16 vCPUs (Intel Xeon), summing to 27 min.", "r²SCAN relaxation in a fixed cell (126 atoms, 12 k-points, spin-polarised, cell with vacuum, 5 steps): 9.4 min on 32 vCPUs (Intel Xeon).", "r²SCAN single point with band energies, 3 runs (spin-polarised): from 13 s (14 atoms, 64 k-points, bands at 1 k-point) to 22 min (84 atoms, 12 k-points, bands at 17 k-points, cell with vacuum) on 16 vCPUs (Intel Xeon), summing to 25 min.", "r²SCAN single point with band energies (14 atoms, 36 k-points, bands at 1 k-point, spin-polarised): 41 s on 4 vCPUs (Intel Xeon).", "HSE06 single point with band energies (14 atoms, 36 k-points, bands at 8 k-points, spin-polarised): 1.9 min on 16 vCPUs (Intel Xeon).", "PBEsol+U single point (14 atoms, 8 k-points, spin-polarised): 10 s on 4 vCPUs (AMD EPYC).", "HSE06 single point (14 atoms, 36 k-points, spin-polarised): 5.9 min on 16 vCPUs (AMD EPYC).", "HSE06 single point, 3 runs (spin-polarised, cell with vacuum): from 6.0 min (28 atoms, 9 k-points) to 45 min (84 atoms, 4 k-points) on 16 vCPUs (Intel Xeon), summing to 93 min.", "Together these used 79 vCPU-hours.", "These runs were for 5 cuts of its faces together."]}}